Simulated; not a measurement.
{"formula": "Cs2LiNp2S6", "space_group": "C2/m", "property": "band gap", "method": {"name": "HSE06, without phonons or spin–orbit coupling", "program": "dft", "known_error": "We have no test on such magnets, and in our tests on four magnetic dioxides of actinides HSE06 missed the measured gap by 0.3 eV on average."}, "notes": ["HSE06 with spin–orbit coupling isn't set up here for magnets.", "Spin–orbit coupling, which is left out, splits a partly filled f shell, and may change this gap markedly.", "The remaining notes are on the crystal's structure and ground state.", "A partly filled 5f shell has several states in r²SCAN, and a calculation can end in one that is up to 0.1 eV per atom above the lowest, with another gap and another ranking of the magnetic orders.", "The ground state's moments on neptunium are the spins alone, without the orbital moments that spin–orbit coupling brings. The real moments on neptunium, and their order, may be quite different, or they may vanish.", "r²SCAN puts the filled 5f levels of neptunium too high and the empty ones too low, so the real gap may be much wider than r²SCAN's.", "r²SCAN+rVV10 can choose the wrong magnetic order, or give one to a crystal that really has none."], "caution": "The crystal's structure or ground state is in some doubt; see the notes after the results.", "values": {"band_gap_eV": 0.89, "gap_type": null, "least_direct_gap_eV": null, "band_gap_with_spin_orbit_eV": null}, "structure": {"cell": {"a": 6.948, "b": 11.816, "c": 8.337, "beta": 104.58}, "sites": [["Cs", "4g", 0, 0.1611, 0], ["Li", "2c", 0, 0, 0.5], ["Np", "4h", 0, 0.3326, 0.5], ["S", "4i", 0.298, 0, 0.3254], ["S", "8j", 0.2268, 0.1744, 0.6754]], "relaxed_in": "r²SCAN+rVV10", "starting_structure": "a calculated one from the Alexandria database"}, "ground_state": {"method": "r²SCAN+rVV10", "program": "dft", "energy_above_hull_meV_per_atom": 71, "band_gap_eV": 0.46, "magnetic_order": "ferromagnetic", "kind_of_order_is_decided_in_this_method": false}, "notes_on_the_results": {"notes": ["Whether the gap is direct is left open, since the calculated cell, of 22 atoms, is nearly 2 copies of a smaller one, whose bands it folds together.", "The remaining notes are on the crystal's structure and ground state.", "The magnetic order is undecided, since an order that lay near or below parallel spins in rougher runs has no final run on this structure."]}, "run_times": {"this_property": ["HSE06 single point with band energies, 2 runs (22 atoms, 12 k-points, bands at 7 k-points, spin-polarised): 18 to 60 min each on 32 vCPUs (Intel Xeon).", "PBEsol+U single point, 2 runs (22 atoms, 6 k-points, spin-polarised): 54 s to 8.8 min each on 4 vCPUs (Intel Xeon).", "PBEsol+U search for the lowest filling of the orbitals (22 atoms, 6 k-points, spin-polarised, light settings): 8.8 min on 4 vCPUs (Intel Xeon).", "Together these used 43 vCPU-hours."]}}